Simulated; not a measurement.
{"formula": "Ca8Sb4H2O", "space_group": "I4/mmm", "property": "electric field gradients and quadrupole couplings", "method": {"name": "r²SCAN", "program": "dft", "known_error": "In our tests on 74 crystals, 83 quadrupole couplings of various elements lay typically 10% from the measured ones, and within 25% four times in five, though small ones can be far off."}, "notes": ["The gradients are for atoms at rest. Vzz is the tensor's principal value of largest size. A coupling is the size of eQVzz/h, for the isotope's tabulated quadrupole moment Q (Stone, IAEA, INDC(NDS)-0833, 2021). A site's number counts its element's sites in the structure's order.", "Spin–orbit coupling is left out, which can move the gradients at and beside Sb. In our tests it moved some heavy elements' by next to nothing, and Bi's in Bi₂Se₃ by over half.", "Our tests had no ²H. Where water or a CH₃, NH₃ or NH₄ group turns, a measured coupling is an average, and can be far smaller.", "The remaining notes are on the crystal's structure and ground state.", "With spin–orbit coupling a gap in r²SCAN is usually too narrow, so it needn't be nearer the real one than the gap without."], "caution": "The crystal's structure or ground state is in some doubt; see the notes after the results.", "structure": {"cell": {"a": 4.64, "c": 33.672}, "sites": [["Ca", "4c", 0, 0.5, 0], ["Ca", "4d", 0, 0.5, 0.25], ["Ca", "4e", 0, 0, 0.0818], ["Ca", "4e", 0, 0, 0.339], ["Sb", "4e", 0, 0, 0.1785], ["Sb", "4e", 0, 0, 0.4325], ["O", "2a", 0, 0, 0], ["H", "4e", 0, 0, 0.2716]], "relaxed_in": "r²SCAN", "starting_structure": "a calculated one, made by putting other elements into a structure from the Materials Project or the Crystallography Open Database and relaxing it with the learned potential PET-OMat"}, "values": {"sites": {"Ca1": {"Vzz_1e21_V_per_m2": -5.42, "asymmetry": 0.17, "isotope": "43Ca", "quadrupole_coupling_size_MHz": 5.35, "highest_NQR_line_MHz": 1.14}, "Ca2": {"Vzz_1e21_V_per_m2": -1.78, "asymmetry": 0.0, "isotope": "43Ca", "quadrupole_coupling_size_MHz": 1.75, "highest_NQR_line_MHz": 0.375}, "Ca3": {"Vzz_1e21_V_per_m2": -0.137, "asymmetry": 0.0, "isotope": "43Ca", "quadrupole_coupling_size_MHz": 0.135, "highest_NQR_line_MHz": 0.029}, "Ca4": {"Vzz_1e21_V_per_m2": -1.84, "asymmetry": 0.0, "isotope": "43Ca", "quadrupole_coupling_size_MHz": 1.81, "highest_NQR_line_MHz": 0.389}, "Sb1": {"Vzz_1e21_V_per_m2": -0.128, "asymmetry": 0.0, "Vzz_axis": "along c (along its bonds to Ca and H)", "isotope": "121Sb", "quadrupole_coupling_size_MHz": 1.67, "highest_NQR_line_MHz": 0.502}, "Sb2": {"Vzz_1e21_V_per_m2": -2.12, "asymmetry": 0.0, "Vzz_axis": "along c (towards a neighbouring Ca)", "isotope": "121Sb", "quadrupole_coupling_size_MHz": 27.9, "highest_NQR_line_MHz": 8.36}, "O": {"Vzz_1e21_V_per_m2": 3.62, "asymmetry": 0.0, "isotope": "17O", "quadrupole_coupling_size_MHz": 2.24, "highest_NQR_line_MHz": 0.672}, "H": {"Vzz_1e21_V_per_m2": -0.008, "asymmetry": 0.0, "isotope": "2H", "quadrupole_coupling_size_MHz": 0.0006, "highest_NQR_line_MHz": 0.0004}}}, "ground_state": {"method": "r²SCAN", "program": "dft", "energy_above_hull_meV_per_atom": 14, "magnetic_order": "none"}, "notes_on_the_results": {"notes": ["By Löwdin's projections, Sb1's p orbital along the axis of Vzz holds 1.42 electrons, and the two across it 1.42 each on average; Sb2's p orbital along the axis of Vzz holds 1.44 electrons, and the two across it 1.43 each on average. These counts move charge from anions to cations, so they compare only between sites with like neighbours, and to about 0.03 electron. In our tests an imbalance of under 0.2 electron followed the gradient poorly.", "The remaining notes are on the crystal's structure and ground state.", "Without spin–orbit coupling, a narrow gap in r²SCAN of a compound of Sb, Te, Hg or Tl can be too wide as well as too narrow."]}, "run_times": {"this_property": ["r²SCAN single point with electric field gradients (15 atoms, 128 k-points): 23 s on 4 vCPUs (Intel Xeon).", "r²SCAN single point (15 atoms, 128 k-points): 34 s on 4 vCPUs (Intel Xeon).", "Together these used 3.8 vCPU-minutes."]}}